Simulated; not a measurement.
{"film": "RhAl", "face": "RhAl(110)", "precursor": "Rh(acac)(CO)2", "co_reactants": ["Al(CH3)2Cl", "H2"], "abbreviations": {"Hacac": "acetylacetone (enol), C5H8O2", "acac": "acetylacetonate, C5H7O2"}, "about": "A calculated cycle of thermal atomic layer deposition (ALD), in growth on one face of the film itself, so it says nothing of nucleation on another material. Its values are calculated, and use a measurement only where they say so. The precursor and the process may never have been tried, and volatility wasn't calculated. * marks an adsorbed species, (g) a gas and (s) a solid. Formulas show which atoms are joined, and no multiple bonds.", "caveat": "In rev-vdW-DF2's tests of this slab with Cl, CO and an adatom, a finer k-mesh than the energies' moved an energy of adsorption by up to 0.04 eV (2.3%), a wider cell (where the site was the same) by 0.009 eV (0.5%), and more held layers by 0.06 eV (3.7%), where the percentages are of those energies' mean size.", "series": ["Thermal ALD on RhAl(110) with Al(CH3)2Cl and then H2, in which the metal's precursor changes", "Thermal ALD on RhAl(110) from Rh(acac)(CO)2, in which the co-reactant changes", "Thermal ALD from Rh(acac)(CO)2 and Al(CH3)2Cl and then H2, in which the film or its face changes"], "conditions": "Rh(acac)(CO)2 at 10 Pa for 2 s, then Al(CH3)2Cl at 100 Pa for 10 s, then H2 at 100 Pa for 10 s, each followed by 5 s in vacuum. Single Al(CH3)2Cl units are in equilibrium with larger molecules, which are taken to land as such units with no barrier.", "method": {"slab": "The slab was cut from the crystal at rev-vdW-DF2's lattice (a = 2.990 Å), and is 6.4 Å thick, with its lowest 50% of atoms held and Al and Rh outermost. In rev-vdW-DF2 it had the lowest surface energy of 8 endings of 5 low-index faces that aren't polar, each in its smallest cell, at chemical potentials midway between those of the film's equilibria with its two neighbouring solids.", "dft": "Plane-wave PAW DFT in our DFT code. Each adsorbed fragment and each step was calculated alone on a slab about 11 to 14 Å wide. Learned potentials proposed poses and paths, and rev-vdW-DF2 gave the structures and the adsorbates' harmonic vibrations. r²SCAN+rVV10, optB88-vdW and RPBE are single points on those. optB88-vdW is close kin to rev-vdW-DF2, so their agreement shows little. RPBE has no dispersion, and can leave a molecule unbound on those structures, which acts as a false barrier to its landing, so its kinetics means little for bulky precursors.", "network": "The steps were listed by rule: the loss of each ligand, the scissions of small fragments, chosen transfers of H and of ligands, and the ways to volatile products. A step outside that list may be faster. A metal complex or silane that any of our cycles doses is taken only in the pose in which it lands, even where a step makes it on the face. Some have a form that is lower by 0.2 to about 2 eV, so such a step can be far too slow. A larger ligand breaks down only by the one or two routes that a rough search with the learned potential PET-MAD found easiest, and takes H in one order. That choice matters: for one Ru precursor, adding other cycles' carbon fragments cut the growth 7 to 600 times, and the precursor's own deposition thousands of times. The co-reactant by itself runs on all this cycle's steps, which depend on the precursor's ligands, so its own deposit, and whether growth counts as self-limited, can differ greatly between cycles on one face.", "rates": "Harmonic transition-state theory, on the adsorbates' own modes less a saddle's lowest, with those under 50 cm⁻¹ raised to that, and ideal gases with their full entropy. There's no tunnelling, and equivalent paths count once. Diffusion and a molecule's landing in its adsorbed state are assumed to have no barrier. An atom joins or leaves a solid, with no barrier, as a bare adatom. On a flat face a lone one usually lies well above the solid, so the last ligand may leave more easily at a real step or island. A metal atom can also do so with one of the face's O, as at a kink, and in a further run with one halogen. Either can give etching, which may or may not be real. Where DFT's layers of a compound film's own elements, or of Al or Zn, gather into islands, atoms also pass straight between those and the solids, which can speed etching as well as growth, though a step's values are a lone adatom's. Other atoms first have to leave theirs.", "simulation": "Our own mean-field rate equations, with 15 sites a nm² and nothing fitted to measurements, ran from the clean face for up to 100 cycles. Residues can go on building up for thousands, so even a growth that isn't marked as still changing may later fall, or stop. By-products never return, one with a metal, Si or B but no C or H leaves no faster than its vapour pressure in that functional allows (where it isn't also a reactant, and the calculated solids and 100 Pa of O2 can make it up; RPBE's is often many powers of ten above the others', and can give false etching), and the face keeps its structure. In a cycle, residues stay on top and block the face, and a solid that their chemical potentials favour is only noted. The precursor was also run by itself, on the steps that all its cycles on this face share, and once more with its metal's carbides, nitrides, oxides and phosphides free to grow and one atomic layer of the film within reach. Any carbon of its own can also become graphite, with no barrier, in a third such run, and in no other. In those three its own O, and its N except on a nitride, are crowded as its other fragments are. No other solid has a surface of its own, so the model can miss the growth of an oxide that ends a real window. The cycles ended sooner only where they repeated exactly, or were very slow to integrate. Any others are marked as still changing if their deposit varied by over 5% plus 0.005 atoms a nm² in the last 30, unless they swing. A swing's mean can depend on the time steps. The metal and each calculated compound of the film's two elements can grow, with no barrier to nucleation or to mixing, though a bare metal atom reaches a compound only through its pure solid, and one atomic layer of the earlier film can react in each cycle, or in the whole of a reactant's run by itself. Many windows rest on that depth. Bare foreign adatoms that are under 1e-20 a site name no solid, unless the face also holds islands of them, or bare carbon chains. A gas whose solids weren't calculated is assumed to have another halide's vapour pressure: RhCl3 takes RhI3's. In rev-vdW-DF2 at 300 °C, 37 pairs of one metal's like chlorides, bromides and iodides, of which at least one was under 100 Pa, differed by a mean 0.8 powers of ten (6% of the free energy of vaporisation), and Mo's and Rh's fluorides by up to 4.", "crowding": "A fragment's binding weakens as in DFT's layers of it, or of one with the same two or more atoms other than H, and steeply beyond the densest, which a small cell can make too sharp for a large ligand. Any other, and NH3, is raised by the layer's spreading pressure times its van der Waals footprint, and if it's volatile by at most its binding. Any attraction in DFT's layers is left out, unless single atoms gather into islands. A gas with a calculated vapour pressure counts as volatile above 1e-4 Pa, a sharp switch that can itself start or stop the growth. Only this cycle's own layers lend their curves, so another cycle on this face may crowd the same fragment differently. A molecule that may lie on top of the layer takes almost no room, so one that evaporates slowly can pile up past a layer. A metal complex's saddle is raised as its reactants are, and any other by the mean of its two sides. There are no hydrogen bonds between unlike species, so NH3 and H2O are hindered too much. In 5678 of our rev-vdW-DF2 calculations of a fragment or a saddle in a layer of another, made after this rule was chosen, the mean rise was 0.52 eV, and 0.80 eV by this rule, whose mean error was 0.50 eV (77% of the rises' mean size). 40% of those layers were of O, CO, Cl or F, and 75% on pure metals. A full layer can jam, since a step's products need their whole size in it, which can give a false lack of growth. Growth can be very sensitive to those sizes: making one residue 7% smaller cut one cycle's a hundredfold, and giving fragments that differ only in H their own sizes, in place of one, moved some onsets by over 200 K, in several functionals alike. The model also assumes that H crowds only H, that bare metal atoms crowd only each other, that a co-reactant's own O, N, halogen, Si, B, Al or Zn species crowd only each other (but for O beside a halide or oxide precursor), and that all the rest crowd each other. In DFT's layers those groups do crowd each other. The assumption stands in for a real layer's defects and for reactions on top of it, so the groups' amounts can add up to more than a real face holds. One further run has a single group. Where a layer was calculated in two cells, and its lone fragment binds more strongly in the wider one than in the narrower, that gain is left out, as is any smaller repulsion."}, "checks_against_measurements": ["This model missed our pass mark against published processes (70% of each outcome right, and temperatures within 50 K, better than guessing their median and 75% in order). So did an earlier version, whose cases guided its changes. It ran at its own doses, on flat faces, and is fitted to no case, but wasn't built blind to any. Growth counted, self-limited or not, at any temperature that the paper tried, unless one foreign solid stayed favoured. The figures are rev-vdW-DF2's. Its new cases are too few for a pass. Of 6 processes that grew the metal, it grew it in 3, but all of those are just old cases with one more dose. In 6 that grew an oxide or a nitride, it grew no metal, but nothing else either. For 7 precursors, its temperatures of decomposition were a mean 219 K from the published ones (42% of the absolute temperature; +162 K with its sign), or 120 K (23%; +40 K) if their carbon can become graphite, against 85 K for guessing their median. Many of the published ones are only upper bounds, and one is disputed. On the old cases, which are no test of the changes, it grew the metal in 19 of the 24 that did (RPBE in 4, and rev-vdW-DF2 in 2 if every adsorbate crowds every other), and wrongly in 3 of the 11 that didn't. It was off by 78 K (16%; +58 K) in 18 lowest reported temperatures of growth, against 47 K for guessing, and by 267 K (50%; +255 K) in 8 of decomposition, or 126 K (24%; +37 K) with graphite, against 86 K. Temperatures outside 50 to 650 °C count as those ends, and without graphite 9 of the 15 precursors didn't decompose below 650 °C. Most of the processes that grew the metal burn the ligands of Ru, Rh or Ir, and none confirms the model's growth from a chloride, or of a silicide or an aluminide.", "Against the tabulated enthalpies of 26 whole reactions of 12 precursors (halides, carbonyls and RuO₄), for each molecule of precursor, the mean absolute error was 1.57 eV (47% of the mean size) in rev-vdW-DF2, 1.59 (47%) in r²SCAN+rVV10, 1.94 (57%) in optB88-vdW and 1.76 (52%) in RPBE. Every one was too far uphill in every method, so the methods' spread doesn't show this error. VASP repeated three of them in all but RPBE, and was a further 0.05 to 0.36 eV uphill (2% to 13% of the error). In rev-vdW-DF2, 93 differences between them of over 0.3 eV (5.1 on average) were 15% off, and 95% had the right sign. So rev-vdW-DF2 missed our pass mark (0.5 eV and 15%). For 3 that burn two precursors' ligands, the mean absolute error was 5.53 eV (8.9% of the mean size) in rev-vdW-DF2, 4.46 (7.1%) in r²SCAN+rVV10, 5.67 (9.1%) in optB88-vdW and 4.88 (7.8%) in RPBE. So rev-vdW-DF2 missed our pass mark (the same).", "Against 15 barriers of small molecules on Ru, Rh, Ir and NiAl, derived from measurements (three are those of functionals that match molecular beams, one of them RPBE), the mean absolute error was 0.41 eV (46% of the mean size) in rev-vdW-DF2, 0.50 (55%) in r²SCAN+rVV10, 0.35 (39%) in optB88-vdW and 0.16 (18%) in RPBE. On average rev-vdW-DF2 put the 7 from the gas 0.56 eV (77%) too low, the 5 splittings on the surface 0.29 eV (31%) too low and the 3 recombinations 0.28 eV (22%) too high. In rev-vdW-DF2, 29 differences between them of over 0.2 eV (0.87 on average) were 58% off, and 86% had the right sign. So rev-vdW-DF2 missed our pass mark (0.2 eV and 25%, with differences under 50% off and 85% right in sign). RPBE met it. Trends between faces are barely tested. No measured case had a halogen, a precursor or a large ligand, or was on Mo or a silicide.", "Against 9 binding energies of H, O and small molecules on Ru, Rh and Ir, derived from measurements, the mean absolute error was 0.33 eV (29% of the mean size) in rev-vdW-DF2, 0.49 (43%) in r²SCAN+rVV10, 0.33 (29%) in optB88-vdW and 0.29 (25%) in RPBE. In rev-vdW-DF2, all of them were too strong. RPBE's error is mostly that of NH₃ and two alkanes, which it binds too weakly or not at all. In rev-vdW-DF2, 7 differences between them of over 0.2 eV (0.61 on average) were 25% off, and 100% had the right sign. So rev-vdW-DF2 missed our pass mark (0.2 eV and 25%, with differences under 50% off and 85% right in sign). Trends between faces are barely tested. No measured case had a halogen, a precursor or a large ligand, or was on Mo or a compound."], "this_network": {"fragments": 100, "steps": {"with a saddle": 139, "with no saddle on their lowest proposed path": 4, "with an estimated top": 3, "dropped, since a fragment of theirs falls apart by itself": 1}, "layers": 16}, "how_steps_are_given": "Each functional's list is the reaction energy and the barrier (electronic, in eV), and log10 of the rate constant per second at 200, 300 and 400 °C. All are for the bare face, and count from reactants that lie apart, so crowding changes them. A rate is the constant times each reactant's coverage, and a landing's is for one site at its dose's pressure. The bonds and the prefactor are rev-vdW-DF2's, and the prefactor goes with the electronic barrier at 300 °C. The lists of fastest steps rank only scissions, chosen transfers and desorption, and not additions or most other reverse steps, which may be faster.", "cycle": {"simulation": "rev-vdW-DF2's at 250 °C", "outcome": "self-limited growth, with solid Al2O3 favoured", "its mean cycle's balance for each Rh atom, to two figures, without traces but with side reactions, which an endless supply of gas can make huge": "Rh(acac)(CO)2(g) + 2 Al(CH3)2Cl(g) → 0.99 RhAl(s) + 0.17 Al(acac)Cl2(g) + 0.082 AlH2(acac)(g) + 0.55 Al(CH3)Cl2(g) + 0.19 AlCl3(g) + 0.75 CH3CCC(CH3)O(g) + 0.12 HCHO(g) + 1.5 C2H2(g) + 2 CO(g) + 2.8 H2(g) + 0.23 CH4(g) + 0.57 H2O(g)", "route": "One closed route along that cycle's net flows, for one unit of RhAl. Others run beside it, so its net reaction needn't be the balance. On balance this route takes up no H2.", "net": {"reaction": "Rh(acac)(CO)2(g) + 2 Al(CH3)2Cl(g) → RhAl(s) + Al(CH3)Cl2(g) + CH3CCC(CH3)O(g) + C2H2(g) + 3 CO(g) + 4 H2(g)", "electronic energy, and free energy at 200, 300 and 400 °C with each gas at 1 bar, in eV": {"rev-vdW-DF2": [6.53, 1.18, 0.27, -0.65], "r²SCAN+rVV10": [7.14, 1.79, 0.88, -0.04], "optB88-vdW": [6.53, 1.18, 0.26, -0.65], "RPBE": [6.12, 0.77, -0.14, -1.05]}, "agreement": "The functionals disagree on the sign at 300 °C, where they differ by up to 1.02 eV, or 263% of its mean size.", "by_other_methods": {"about": "Enthalpy at 298 K, partly from measurement. The gases and the solid's free atoms are in each method, in Gaussians, with rev-vdW-DF2's vibrations. The atoms condense by their elements' measured enthalpies of sublimation (CRC Handbook, 2000), and a compound forms from its elements in rev-vdW-DF2. It has no spin–orbit coupling, whose lowering of a heavy atom would put deposition further downhill. No rate or simulation uses it. Against the tabulated enthalpies of 12 reductions of gaseous halides and oxides by H₂, the mean absolute error was 0.46 eV (20% of the mean size) in ωB97M-V, 0.55 (23%) in ωB97M(2) and 0.35 (15%) in CCSD(T). So ωB97M-V missed our pass mark (0.5 eV and 15%). On the 26 reactions by which the slabs' methods were checked, the mean absolute error was 0.72 eV (21% of the mean size) in ωB97M-V, 0.85 (25%) in ωB97M(2) and 0.32 (9.4%) in CCSD(T). On the 3 that burn ligands, the mean absolute error was 1.68 eV (2.7% of the mean size) in ωB97M-V, 1.68 (2.7%) in ωB97M(2) and 0.32 (2.1%) in CCSD(T) (on the 1 that gave a value). No scored case had Rh or Ir.", "enthalpy_at_25_°C_eV": {"CCSD(T)": 4.55, "ωB97M-V": 4.61, "ωB97M(2)": 5.02}}}, "doses": [{"dose": "Rh(acac)(CO)2", "sum": "Rh(acac)(CO)2(g) + Al* → RhAl(s) + CH3CCC(CH3)O(g) + 2 CO(g) + 1/2 H2(g) + O*", "steps": [{"step": "Rh(acac)(CO)2(g) → Rh(acac)(CO)2*", "rev-vdW-DF2": [-2.77, 0.0, 3.7, 3.7, 3.6], "r²SCAN+rVV10": [-3.21, 0.0, 3.7, 3.7, 3.6], "optB88-vdW": [-2.69, 0.0, 3.7, 3.7, 3.6], "RPBE": [-0.36, 0.0, 0.3, -0.3, -0.7]}, {"step": "Rh(acac)(CO)2* → Rh(CH3C(O)CC(CH3)O)(CO)2* + H*", "note": "In DFT further bonds parted beyond its top.", "rev-vdW-DF2": [-0.35, 0.33, 11.8, 12.2, 12.5], "r²SCAN+rVV10": [-0.24, 0.48, 10.2, 10.9, 11.4], "optB88-vdW": [-0.42, 0.29, 12.3, 12.6, 12.9], "RPBE": [-0.67, 0.02, 13.0, 13.1, 13.1], "bonds_at_the_saddle": "C–H 1.54 Å", "log10_prefactor": 15.1}, {"step": "Rh(CH3C(O)CC(CH3)O)(CO)2* → Rh(CO)2* + CH3C(O)CC(CH3)O*", "rev-vdW-DF2": [-0.54, 0.06, 11.6, 11.7, 11.8], "r²SCAN+rVV10": [-0.61, 0.06, 11.6, 11.7, 11.8], "optB88-vdW": [-0.47, 0.04, 11.8, 11.9, 11.9], "RPBE": [-0.51, 0.06, 11.6, 11.7, 11.8], "bonds_at_the_saddle": "Rh–C 2.31 Å", "log10_prefactor": 12.2}, {"step": "CH3C(O)CC(CH3)O* → CH3CCC(CH3)O* + O*", "rev-vdW-DF2": [-0.23, 0.72, 5.1, 6.3, 7.2], "r²SCAN+rVV10": [-0.25, 0.76, 4.7, 6.1, 7.0], "optB88-vdW": [-0.29, 0.68, 5.6, 6.8, 7.6], "RPBE": [-0.08, 1.01, 2.0, 3.8, 5.1], "bonds_at_the_saddle": "C–O 1.73 Å", "log10_prefactor": 12.7}, {"step": "CH3CCC(CH3)O* → CH3CCC(CH3)O(g)", "rev-vdW-DF2": [2.81, 2.81, -9.7, -4.6, -1.1], "r²SCAN+rVV10": [3.04, 3.04, -12.2, -6.7, -2.8], "optB88-vdW": [2.76, 2.76, -9.3, -4.2, -0.7], "RPBE": [1.44, 1.44, 4.8, 7.4, 9.1], "log10_prefactor": 20.1}, {"step": "Rh(CO)2* → Rh(CO)* + CO*", "rev-vdW-DF2": [0.37, 0.65, 6.3, 7.5, 8.4], "r²SCAN+rVV10": [0.34, 0.61, 6.8, 8.0, 8.8], "optB88-vdW": [0.32, 0.63, 6.5, 7.7, 8.5], "RPBE": [0.16, 0.62, 6.7, 7.8, 8.6], "bonds_at_the_saddle": "Rh–C 2.63 Å", "log10_prefactor": 13.3}, {"step": "Rh(CO)* → Rh* + CO*", "rev-vdW-DF2": [0.17, 0.42, 8.1, 8.8, 9.4], "r²SCAN+rVV10": [0.16, 0.38, 8.6, 9.2, 9.7], "optB88-vdW": [0.18, 0.46, 7.7, 8.5, 9.1], "RPBE": [0.15, 0.56, 6.6, 7.6, 8.4], "bonds_at_the_saddle": "Rh–C 2.50 Å", "log10_prefactor": 12.6}, {"step": "CO* → CO(g)", "times": "2", "rev-vdW-DF2": [1.88, 1.88, -3.6, -0.3, 2.0], "r²SCAN+rVV10": [2.06, 2.06, -5.5, -1.9, 0.7], "optB88-vdW": [1.81, 1.81, -2.9, 0.3, 2.5], "RPBE": [1.52, 1.52, 0.2, 2.9, 4.7], "log10_prefactor": 16.3}, {"step": "2 H* → H2*", "times": "1/2", "rev-vdW-DF2": [0.47, 0.48, 7.8, 8.9, 9.7], "r²SCAN+rVV10": [0.49, 0.49, 7.6, 8.8, 9.6], "optB88-vdW": [0.45, 0.48, 8.0, 9.1, 9.9], "RPBE": [0.43, 0.45, 8.3, 9.3, 10.0], "bonds_at_the_saddle": "H–H 1.18 Å", "log10_prefactor": 13.2}, {"step": "H2* → H2(g)", "times": "1/2", "rev-vdW-DF2": [0.52, 0.52, 9.4, 10.3, 10.9], "r²SCAN+rVV10": [0.71, 0.71, 7.3, 8.5, 9.4], "optB88-vdW": [0.41, 0.41, 10.5, 11.2, 11.6], "RPBE": [0.3, 0.3, 11.7, 12.1, 12.5], "log10_prefactor": 14.8}, {"step": "Rh* → Rh(s)", "reaction_energy_eV": {"rev-vdW-DF2": -1.04, "r²SCAN+rVV10": -1.07, "optB88-vdW": -0.93, "RPBE": -0.76}}, {"step": "4/13 Rh(s) + Al* → 1/13 Rh4Al13(s)", "times": "13/4", "reaction_energy_eV": {"rev-vdW-DF2": -0.19, "r²SCAN+rVV10": -0.28, "optB88-vdW": -0.17, "RPBE": -0.42}}, {"step": "1/9 Rh4Al13(s) → 4/9 RhAl(s) + Al*", "times": "9/4", "reaction_energy_eV": {"rev-vdW-DF2": -0.41, "r²SCAN+rVV10": -0.37, "optB88-vdW": -0.43, "RPBE": -0.18}}]}, {"dose": "Al(CH3)2Cl", "sum": "2 Al(CH3)2Cl(g) + O* → Al(CH3)Cl2(g) + Al* + C2H2(g) + CO(g) + 7/2 H2(g)", "steps": [{"step": "Al(CH3)2Cl(g) → Al(CH3)2Cl*", "times": "2", "rev-vdW-DF2": [-1.62, 0.0, 4.7, 4.9, 4.8], "r²SCAN+rVV10": [-1.86, 0.0, 4.0, 4.8, 4.8], "optB88-vdW": [-1.57, 0.0, 4.5, 4.9, 4.8], "RPBE": [-0.56, 0.0, 4.9, 4.1, 3.6]}, {"step": "Al(CH3)2Cl* → Al(CH3)Cl* + CH3*", "times": "2", "rev-vdW-DF2": [-0.15, 0.0, 12.8, 12.8, 12.7], "r²SCAN+rVV10": [-0.18, 0.02, 12.6, 12.6, 12.6], "optB88-vdW": [-0.11, 0.01, 12.7, 12.7, 12.7], "RPBE": [-0.16, 0.02, 12.6, 12.6, 12.6], "bonds_at_the_saddle": "Al–C 2.68 Å", "log10_prefactor": 12.8}, {"step": "Al(CH3)Cl* → AlCl* + CH3*", "rev-vdW-DF2": [0.04, 0.42, 7.3, 8.1, 8.6], "r²SCAN+rVV10": [-0.09, 0.35, 8.0, 8.7, 9.1], "optB88-vdW": [0.15, 0.5, 6.5, 7.4, 8.0], "RPBE": [0.16, 0.5, 6.4, 7.4, 8.0], "bonds_at_the_saddle": "Al–C 2.56 Å", "log10_prefactor": 11.7}, {"step": "AlCl* → Al* + Cl*", "rev-vdW-DF2": [0.78, 0.94, 2.5, 4.2, 5.4], "r²SCAN+rVV10": [0.82, 1.05, 1.3, 3.3, 4.6], "optB88-vdW": [0.82, 0.96, 2.2, 4.0, 5.3], "RPBE": [1.17, 1.28, -1.1, 1.3, 2.9], "bonds_at_the_saddle": "Al–Cl 2.81 Å", "log10_prefactor": 12.5}, {"step": "Al(CH3)Cl* + Cl* → Al(CH3)Cl2*", "note": "Its lowest proposed path had no saddle. Any further barrier is the height of a pose on that path over the lowest one.", "rev-vdW-DF2": [0.07, 0.09, 12.2, 12.4, 12.6], "r²SCAN+rVV10": [0.06, 0.06, 12.3, 12.5, 12.7], "optB88-vdW": [0.06, 0.09, 12.4, 12.6, 12.7], "RPBE": [0.1, 0.14, 11.9, 12.2, 12.4], "log10_prefactor": 13.2}, {"step": "Al(CH3)Cl2* → Al(CH3)Cl2(g)", "rev-vdW-DF2": [1.82, 1.82, -1.9, 1.3, 3.5], "r²SCAN+rVV10": [2.07, 2.07, -4.5, -0.9, 1.7], "optB88-vdW": [1.8, 1.8, -1.6, 1.5, 3.7], "RPBE": [0.76, 0.76, 9.4, 10.7, 11.5], "log10_prefactor": 17.3}, {"step": "CH3* → CH2* + H*", "times": "3", "rev-vdW-DF2": [0.26, 0.64, 7.1, 8.1, 8.9], "r²SCAN+rVV10": [0.29, 0.7, 6.5, 7.6, 8.4], "optB88-vdW": [0.32, 0.71, 6.4, 7.5, 8.4], "RPBE": [0.34, 0.7, 6.5, 7.7, 8.5], "bonds_at_the_saddle": "C–H 1.73 Å", "log10_prefactor": 13.8}, {"step": "CH2* → CH* + H*", "times": "3", "rev-vdW-DF2": [-0.01, 0.64, 7.3, 8.3, 9.0], "r²SCAN+rVV10": [-0.1, 0.7, 6.7, 7.8, 8.6], "optB88-vdW": [-0.03, 0.65, 7.2, 8.2, 9.0], "RPBE": [0.1, 0.74, 6.2, 7.5, 8.3], "bonds_at_the_saddle": "C–H 1.68 Å", "log10_prefactor": 13.9}, {"step": "2 CH* → C2H2*", "rev-vdW-DF2": [-1.41, 0.62, 6.2, 7.4, 8.2], "r²SCAN+rVV10": [-1.43, 0.71, 5.2, 6.5, 7.5], "optB88-vdW": [-1.29, 0.72, 5.1, 6.4, 7.4], "RPBE": [-1.54, 0.56, 6.8, 7.9, 8.6], "bonds_at_the_saddle": "C–C 2.29 Å", "log10_prefactor": 12.8}, {"step": "C2H2* → C2H2(g)", "rev-vdW-DF2": [2.38, 2.38, -7.7, -3.4, -0.4], "r²SCAN+rVV10": [2.67, 2.67, -10.8, -6.0, -2.6], "optB88-vdW": [2.25, 2.25, -6.3, -2.3, 0.6], "RPBE": [1.7, 1.7, -0.5, 2.5, 4.7], "log10_prefactor": 17.5}, {"step": "CH* + O* → HCO*", "rev-vdW-DF2": [0.17, 1.24, -0.3, 2.0, 3.6], "r²SCAN+rVV10": [0.28, 1.42, -2.3, 0.4, 2.2], "optB88-vdW": [0.29, 1.37, -1.7, 0.8, 2.6], "RPBE": [-0.11, 1.2, 0.1, 2.4, 3.9], "bonds_at_the_saddle": "C–O 1.81 Å", "log10_prefactor": 12.9}, {"step": "HCO* → CO* + H*", "rev-vdW-DF2": [-1.0, 0.66, 7.3, 8.3, 9.0], "r²SCAN+rVV10": [-1.11, 0.68, 7.1, 8.1, 8.9], "optB88-vdW": [-0.91, 0.76, 6.2, 7.4, 8.3], "RPBE": [-1.11, 0.7, 6.8, 7.9, 8.7], "bonds_at_the_saddle": "C–H 1.33 Å", "log10_prefactor": 14.1}, {"step": "CO* → CO(g)", "values": "as above"}, {"step": "2 H* → H2*", "times": "7/2", "values": "as above"}, {"step": "H2* → H2(g)", "times": "7/2", "values": "as above"}]}]}, "competing_reactions": {"fastest_steps_of_each_reactant_and_ligand": {"Rh(acac)(CO)2*": [{"step": "Rh(acac)(CO)2* → Rh(CH3C(O)CC(CH3)O)(CO)2* + H*", "values": "as above"}, {"step": "Rh(acac)(CO)2* → Rh(CO)2* + acac*", "rev-vdW-DF2": [-0.73, 0.41, 9.6, 10.4, 11.0], "r²SCAN+rVV10": [-0.65, 0.47, 9.0, 9.9, 10.6], "optB88-vdW": [-0.74, 0.24, 11.4, 11.9, 12.3], "RPBE": [-0.79, 0.15, 12.3, 12.7, 12.9], "bonds_at_the_saddle": "Rh–C 3.02 Å", "log10_prefactor": 14.0}, {"step": "Rh(acac)(CO)2* → Rh(acac)(CO)* + CO*", "rev-vdW-DF2": [-0.64, 0.51, 8.6, 9.6, 10.3], "r²SCAN+rVV10": [-0.69, 0.55, 8.2, 9.2, 10.0], "optB88-vdW": [-0.7, 0.46, 9.2, 10.1, 10.7], "RPBE": [-1.01, 0.13, 12.6, 12.9, 13.1], "bonds_at_the_saddle": "Rh–C 3.13 Å", "log10_prefactor": 14.1}, {"step": "Rh(acac)(CO)2* → Rh(acac)(CO)2(g)", "rev-vdW-DF2": [2.77, 2.77, -9.3, -4.2, -0.6], "r²SCAN+rVV10": [3.21, 3.21, -14.0, -8.0, -3.9], "optB88-vdW": [2.69, 2.69, -8.5, -3.5, 0.0], "RPBE": [0.36, 0.36, 13.0, 13.1, 13.1], "log10_prefactor": 20.2}], "Al(CH3)2Cl*": [{"step": "Al(CH3)2Cl* → Al(CH3)Cl* + CH3*", "values": "as above"}, {"step": "Al(CH3)2Cl* → Al(CH3)2* + Cl*", "rev-vdW-DF2": [0.08, 0.09, 12.0, 12.2, 12.3], "r²SCAN+rVV10": [-0.01, 0.03, 12.7, 12.7, 12.8], "optB88-vdW": [0.14, 0.14, 11.7, 11.9, 12.1], "RPBE": [0.13, 0.14, 11.5, 11.7, 11.9], "bonds_at_the_saddle": "Al–Cl 2.86 Å", "log10_prefactor": 13.0}, {"step": "Al(CH3)2Cl* → Al(CH3)2Cl(g)", "rev-vdW-DF2": [1.62, 1.62, 1.6, 4.5, 6.4], "r²SCAN+rVV10": [1.86, 1.86, -0.9, 2.4, 4.7], "optB88-vdW": [1.57, 1.57, 2.2, 5.0, 6.8], "RPBE": [0.56, 0.56, 13.0, 13.1, 13.1], "log10_prefactor": 18.7}], "H2*": [{"step": "H2* → 2 H*", "rev-vdW-DF2": [-0.47, 0.01, 13.0, 13.1, 13.1], "r²SCAN+rVV10": [-0.49, 0.0, 13.0, 13.1, 13.1], "optB88-vdW": [-0.45, 0.03, 13.0, 13.1, 13.1], "RPBE": [-0.43, 0.02, 13.0, 13.1, 13.1], "bonds_at_the_saddle": "H–H 1.18 Å", "log10_prefactor": 13.2}, {"step": "H2* → H2(g)", "values": "as above"}], "acac*": [{"step": "acac* → CH3C(O)CC(CH3)O* + H*", "rev-vdW-DF2": [-0.16, 0.47, 10.0, 10.7, 11.2], "r²SCAN+rVV10": [-0.21, 0.5, 9.7, 10.4, 11.0], "optB88-vdW": [-0.14, 0.45, 10.2, 10.9, 11.4], "RPBE": [-0.39, 0.05, 13.0, 13.1, 13.1], "bonds_at_the_saddle": "C–H 1.57 Å", "log10_prefactor": 14.9}, {"step": "acac* → CH3CCHC(CH3)O* + O*", "rev-vdW-DF2": [-0.1, 0.39, 9.0, 9.7, 10.1], "r²SCAN+rVV10": [-0.17, 0.42, 8.7, 9.4, 9.9], "optB88-vdW": [-0.17, 0.31, 9.9, 10.4, 10.7], "RPBE": [-0.15, 0.47, 8.2, 9.0, 9.5], "bonds_at_the_saddle": "C–O 1.95 Å", "log10_prefactor": 13.1}, {"step": "acac* → CH3C(CH)O* + CH3CO*", "rev-vdW-DF2": [0.08, 0.65, 6.8, 8.0, 8.8], "r²SCAN+rVV10": [-0.03, 0.63, 7.0, 8.2, 9.0], "optB88-vdW": [0.06, 0.62, 7.2, 8.3, 9.0], "RPBE": [-0.17, 0.47, 8.7, 9.5, 10.1], "bonds_at_the_saddle": "C–C 2.08 Å", "log10_prefactor": 13.7}], "CO*": [{"step": "CO* → CO(g)", "values": "as above"}, {"step": "CO* → C* + O*", "rev-vdW-DF2": [1.41, 2.69, -16.0, -11.1, -7.7], "r²SCAN+rVV10": [1.41, 2.88, -17.9, -12.7, -9.0], "optB88-vdW": [1.26, 2.67, -15.8, -10.9, -7.5], "RPBE": [1.98, 3.08, -20.1, -14.5, -10.6], "bonds_at_the_saddle": "C–O 1.78 Å", "log10_prefactor": 12.6}], "CH3*": [{"step": "CH3* → CH2* + H*", "values": "as above"}, {"step": "CH3* → CH3(g)", "rev-vdW-DF2": [1.93, 1.93, -3.2, 0.2, 2.5], "r²SCAN+rVV10": [1.9, 1.9, -2.9, 0.4, 2.7], "optB88-vdW": [1.83, 1.83, -2.2, 1.0, 3.3], "RPBE": [1.36, 1.36, 2.9, 5.2, 6.8], "log10_prefactor": 17.1}]}, "the_precursor_alone": {"about": "One dose and purge of the precursor on the clean face at 400 °C, in rev-vdW-DF2's simulation.", "gases_given_off_less_taken_up_per_nm2": {"CO(g)": 15, "Rh(acac)(CO)2(g)": -7.7, "CH3CCC(CH3)O(g)": 7.0, "H2(g)": 5.4, "CH3CCH(g)": 0.042, "C2H2(g)": 0.01, "CH3CHO(g)": 0.0051}, "left_on_each_nm2": {"O*": 8.3, "CCCHCC*": 0.63, "Rh*": 0.52}, "one_of_its_routes": "Rh(acac)(CO)2(g) → Rh(s) + CH3CCC(CH3)O(g) + 2 CO(g) + 1/2 H2(g) + O*", "steps": [{"step": "Rh(acac)(CO)2(g) → Rh(acac)(CO)2*", "values": "as above"}, {"step": "Rh(acac)(CO)2* → Rh(CH3C(O)CC(CH3)O)(CO)2* + H*", "values": "as above"}, {"step": "Rh(CH3C(O)CC(CH3)O)(CO)2* → Rh(CO)2* + CH3C(O)CC(CH3)O*", "values": "as above"}, {"step": "CH3C(O)CC(CH3)O* → CH3CCC(CH3)O* + O*", "values": "as above"}, {"step": "CH3CCC(CH3)O* → CH3CCC(CH3)O(g)", "values": "as above"}, {"step": "Rh(CO)2* → Rh(CO)* + CO*", "values": "as above"}, {"step": "Rh(CO)* → Rh* + CO*", "values": "as above"}, {"step": "CO* → CO(g)", "times": "2", "values": "as above"}, {"step": "2 H* → H2*", "times": "1/2", "values": "as above"}, {"step": "H2* → H2(g)", "times": "1/2", "values": "as above"}, {"step": "Rh* → Rh(s)", "values": "as above"}]}, "by_thermodynamics": {"about": "Each reactant's most favourable overall reaction by itself or with the film, whatever its rate, among the calculated solids and this network's gases, by rev-vdW-DF2's free energy at 300 °C.", "Rh(acac)(CO)2": {"reaction": "8/3 RhAl(s) + Rh(acac)(CO)2(g) → 4/3 Al2O3(s) + 11/3 Rh(s) + 21/4 C(s) + 7/4 CH4(g)", "electronic energy, and free energy at 200, 300 and 400 °C with each gas at 1 bar, in eV": {"rev-vdW-DF2": [-10.55, -10.14, -10.03, -9.92], "r²SCAN+rVV10": [-11.25, -10.84, -10.74, -10.62], "optB88-vdW": [-11.25, -10.84, -10.73, -10.62], "RPBE": [-6.99, -6.58, -6.47, -6.36]}, "agreement": "The functionals agree on the sign at 300 °C, where they differ by up to 4.27 eV, or 45% of its mean size."}, "Al(CH3)2Cl": {"reaction": "Al(CH3)2Cl(g) → 1/6 Al4C3(s) + 1/3 AlCl3(s) + 3/2 CH4(g)", "electronic energy, and free energy at 200, 300 and 400 °C with each gas at 1 bar, in eV": {"rev-vdW-DF2": [-1.28, -1.12, -1.09, -1.06], "r²SCAN+rVV10": [-1.42, -1.27, -1.24, -1.2], "optB88-vdW": [-1.3, -1.15, -1.12, -1.08], "RPBE": [-0.7, -0.54, -0.51, -0.48]}, "agreement": "The functionals agree on the sign at 300 °C, where they differ by up to 0.73 eV, or 74% of its mean size."}, "H2": "none"}, "decomposition_in_the_gas": {"method": "Single points in Gaussian bases in our DFT code, on PBE0-D3(BJ) structures, for the single steps that a search with the learned potential OrbMol-v2 found likeliest. Saddles have transition-state theory's rates, and bonds that break without one a ceiling, from rejoining at every collision. The rates are for 10 Pa of the vapour in 100 Pa of N2, and are forward ones alone, so less is lost where the products rejoin. Surfaces, chains and routes of several steps aren't counted, and can be far faster. Against 5 measured rates of silanes' and aluminium alkyls' eliminations at high pressure, the rates were off by a mean factor of 18.1 in ωB97M-V, 19.8 in PBE0-D3(BJ) and 86.0 in r²SCAN-D4. As free-energy barriers, in ωB97M-V, 8 differences between them of over 0.2 eV (0.68 on average) were 29% off, and 100% had the right sign. So ωB97M-V missed our pass mark (tenfold, with differences under 50% off and 85% right in sign). No transition metal's rate was checked, nor the slowing at low pressure. These rates aren't in the simulation.", "Rh(acac)(CO)2": {"no_result": "It isn't given here."}, "Al(CH3)2Cl": {"fastest_at_400_°C": "Al(CH3)2Cl → Al(CH3)Cl + CH3", "doubts": ["Some of these results are doubtful; see the notes after them."], "log10 of a ceiling on the calculated channels' forward rate per second at 200, 300 and 400 °C": {"ωB97M-V": [-21.8, -14.8, -9.9], "PBE0-D3(BJ)": [-19.4, -12.7, -8.2], "r²SCAN-D4": [-18.0, -11.5, -7.2], "ωB97M(2)": [-21.3, -14.4, -9.6], "CCSD(T)": [-20.6, -13.8, -9.1]}, "notes_on_the_results": {"doubts": ["The splitting of Al2(CH3)4Cl2 isn't counted as decomposition. In ωB97M-V, 0.942% of the formula units in 10 Pa are single Al(CH3)2Cl at 100 °C, and 100% at 400 °C. The total lacks their reactions with each other, and the oligomers' own channels."]}}, "H2": {"fastest_at_400_°C": "H2 → 2 H", "log10 of a ceiling on the calculated channels' forward rate per second at 200, 300 and 400 °C": {"ωB97M-V": [-39.8, -31.6, -25.8], "PBE0-D3(BJ)": [-38.0, -30.1, -24.5], "r²SCAN-D4": [-39.4, -31.3, -25.6], "ωB97M(2)": [-39.8, -31.6, -25.8], "CCSD(T)": [-40.2, -31.9, -26.1]}}}}, "simulated_growth": {"about": "Simulated every 25 °C. Growth is the metal's atoms a nm² in the last cycle, and counts from 0.15. It's unlimited, as in chemical vapour deposition, if it's over 30 or if a dose of the precursor by itself still deposits over a quarter as much after 200 to 1,900 s of it, on the shared steps, which lack any traps or routes that this cycle's add. That deposit may then still be changing, by tenfold or more. What one reactant deposits otherwise is named at about that share, and etching is a net loss of the metal. Such rates assume an endless supply of gas. Self-limited growth needn't be saturated, since the cycle may clear the residues that stop a reactant by itself. A window is where growth is self-limited, the metal's share of the deposit is within 9 at.% of the film's, the precursor doesn't go on depositing with its residues, and no foreign solid is named. One is named only if it's favoured at the end of every dose (in unlimited growth, of the precursor's), among the elements and the incomplete set of compounds, nearly all binary, that were calculated. The face also has to hold over one atom a nm² of each of its foreign elements, even if only in whole ligands, so a solid may be favoured within a window too. Of several, the one that gains most for each of its atoms is named, though another may be more stable. Where the cycles swing, and no solid passes that test in all of them, one that passes it in over half of them is named. All four functionals put every checked deposition from a halide, a carbonyl or RuO4 too far uphill, by about half of its enthalpy's mean size, so a lack of growth, or etching, may be false even where they agree.", "doubt": "The precursor's carbon has no sink in the model's main runs, so any that stays shuts the face, and limits the growth by assumption. A lack of deposition by the precursor alone, or a window's upper end, is therefore no sign that it's stable. In the other limit, if its carbon can also become graphite with no barrier, which may be too easy, the precursor alone still stops up to 650 °C in rev-vdW-DF2. Other residues, or fragments that don't reach bare C, can still shut the face, so that is no sign of stability either. At 75 and 225 to 250 °C in rev-vdW-DF2; 175 to 200 and 250 to 275 °C in r²SCAN+rVV10; 150 to 175 and 325 to 350 °C in optB88-vdW the cycles don't settle, but swing, and their mean is given. Such swings need the model's uniform layer, and may not be real. Near or below the simulated amounts of O*, DFT's layers rebuild the face or react, so their saturation is unsure, and a real face may go on reacting.", "rev-vdW-DF2": {"outcomes": {"50 to 75 °C": "no growth of RhAl, with solid Al2O3 favoured", "100 to 400 °C": "self-limited growth, with solid Al2O3 favoured", "425 to 650 °C": "self-limited growth"}, "°C": [100, 150, 200, 250, 300, 350, 400], "Rh in a cycle": [2.9, 4.2, 3.5, 5.9, 7.3], "Al in a cycle": [2.9, 4.2, 3.6, 6.2, 8.1], "Rh from the precursor alone, with no sink for its carbon": [0.017, 0, 0, 0, 0, 0, 0], "Rh from the precursor alone, if its residues can form solids, and its carbon graphite, with no barrier": [0.017, 0, 0, 0, 0, 0, 0], "where_the_layer_swings_from_cycle_to_cycle_so_that_the_last_ones'_mean_is_given": "75, 125 and 200 to 250 °C", "C left in broken ligands by its first dose": [5.4, 0.041, 0.087, 0.13, 0.28, 0.78, 3.2], "at_75_°C_where_the_cycles_give_no_growth": {"left_on_each_nm2": {"O*": 7.9, "Al(CH3)*": 4.7, "Al(acac)*": 0.54, "Rh(CO)2*": 0.52}}}, "r²SCAN+rVV10": {"°C": [100, 150, 200, 250, 300, 350, 400], "Rh in a cycle": [3.9, 2.7, 2.4, 3.4, 5.5], "Al in a cycle": [0, 3.9, 2.7, 2.4, 3.5, 5.6], "Rh from the precursor alone, with no sink for its carbon": [0.0072, 0, 0, 0, 0, 0, 0], "Rh from the precursor alone, if its residues can form solids, and its carbon graphite, with no barrier": [0.0072, 0, 0, 0, 0, 0, 0], "earlier_cycles_that_did_grow_where_the_last_doesn't,_if_ten_or_more": {"100 °C": 32}, "where_the_layer_swings_from_cycle_to_cycle_so_that_the_last_ones'_mean_is_given": "175 to 300 °C", "C left in broken ligands by its first dose": [7.5, 1.1, 0.06, 0.11, 0.3, 0.86, 2.3], "at_100_°C_where_the_cycles_give_no_growth": {"most_limiting_step": "H* + O* → OH*, in the dose and purge of H2. Its barrier on the bare face is 1.32 eV. Made ten times faster both ways, it raises the growth a few cycles later from 0.0062 to 0.019, the most of 12 tried that pile up no residue. Over the last 20 of 200 more cycles the mean growth is 0.02 with that haste, and 0.0061 without."}}, "optB88-vdW": {"outcomes": {"50 °C": "no growth of RhAl, with solid Al2O3 favoured", "75 to 400 °C": "self-limited growth, with solid Al2O3 favoured", "425 to 650 °C": "self-limited growth"}, "°C": [100, 150, 200, 250, 300, 350, 400], "Rh in a cycle": [1.9, 0.19, 0.39, 1.1, 4.7], "Al in a cycle": [1.9, 0.19, 0.4, 1.2, 5.3], "Rh from the precursor alone, with no sink for its carbon": [0, 0, 0, 0, 0, 0, 0], "Rh from the precursor alone, if its residues can form solids, and its carbon graphite, with no barrier": [0, 0, 0, 0, 0, 0, 0], "still_changing_in_the_last_cycle": "100 °C", "where_the_layer_swings_from_cycle_to_cycle_so_that_the_last_ones'_mean_is_given": "150 to 175, 225 to 250 and 325 to 350 °C", "C left in broken ligands by its first dose": [7.1, 0.37, 0.37, 0.39, 0.71, 2.0, 5.4], "at_50_°C_where_the_cycles_give_no_growth": {"left_on_each_nm2": {"Al(CH3)*": 5.7, "Rh(CO)2*": 3.3, "O*": 0.44, "AlCl*": 0.16}, "most_limiting_step": "Rh(CO)* → Rh* + CO*, in the dose and purge of H2. Its barrier on the bare face is 0.46 eV. Made ten times faster both ways, it raises the growth a few cycles later from 0.044 to 0.12, the most of 21 tried that pile up no residue. Over the last 20 of 200 more cycles the mean growth is 0.12 with that haste, and 0.044 without. It makes a bare adatom, which real growth may not need."}}, "RPBE": {"outcomes": {"50 to 300 °C": "no growth of RhAl, with solid Al2O3 favoured", "325 to 450 °C": "self-limited growth, with solid Al2O3 favoured", "475 to 650 °C": "self-limited growth"}, "°C": [100, 150, 200, 250, 300, 350, 400], "Rh in a cycle": [0.011, 0.0081, 0.0093, 0.021, 0.073, 0.33, 0.86], "Al in a cycle": [0, 0.0087, 0.014, 0.031, 0.093, 0.92], "Rh from the precursor alone, with no sink for its carbon": [0.022, 0.008, 0.0077, 0.008, 0.0085, 0.0093, 0.01], "Rh from the precursor alone, if its residues can form solids, and its carbon graphite, with no barrier": [0.022, 0.008, 0.0077, 0.008, 0.0085, 0.0093, 0.01], "still_changing_in_the_last_cycle": "100 °C", "C left in broken ligands by its first dose": [2.8, 0, 0, 0, 0, 0, 0], "at_300_°C_where_the_cycles_give_no_growth": {"left_on_each_nm2": {"Al*": 8.8, "O*": 3.9, "AlCl*": 2.9, "Al(CH3)*": 1.2}, "most_limiting_step": "OH* + H* → H2O*, in the dose and purge of H2. Its barrier on the bare face is 1.00 eV. Made ten times faster both ways, it raises the growth a few cycles later from 0.073 to 0.52, the most of 47 tried that pile up no residue. Over the last 20 of 200 more cycles the mean growth is 0.52 with that haste, and 0.073 without."}}, "rev-vdW-DF2, if every adsorbate crowds every other": {"50 to 75 °C": "no growth of RhAl, with solid Al2O3 favoured", "100 °C": "self-limited growth, off the film's composition, with solid Al2O3 favoured", "125 to 175 °C": "no growth of RhAl, with solid Al2O3 favoured", "200 to 275 °C": "self-limited growth, off the film's composition, with solid Al2O3 favoured", "300 to 325 °C": "self-limited growth, with solid Al2O3 favoured", "350 to 525 °C": "self-limited growth, off the film's composition, with solid Al2O3 favoured", "550 to 650 °C": "self-limited growth"}, "rev-vdW-DF2, if a metal atom can join or leave the film with one halogen, as at a kink": {"50 to 75 °C": "no growth of RhAl, with solid Al2O3 favoured", "100 to 400 °C": "self-limited growth, with solid Al2O3 favoured", "425 to 650 °C": "self-limited growth"}}, "one_simulated_cycle": {"about": "The mean of the last 30 of the 100 cycles, which swing, of rev-vdW-DF2's simulation at 250 °C, on each nm². Only the largest amounts are given.", "doses": [{"dose": "Rh(acac)(CO)2", "gases_given_off_less_taken_up": {"CO(g)": 6.0, "Rh(acac)(CO)2(g)": -3.0, "CH3CCC(CH3)O(g)": 2.2, "H2(g)": 1.0, "AlCl3(g)": 0.23, "AlH2(acac)(g)": 0.15, "Al(acac)Cl2(g)": 0.12}, "left_after_its_purge": {"O*": 9.9, "AlCl*": 4.9, "Al*": 2.0, "Al(acac)*": 0.66, "Al(CH3)*": 0.14}, "change_in_solids": {"RhAl(s)": 3.0, "Rh2Al5(s)": -0.024}}, {"dose": "Al(CH3)2Cl", "gases_given_off_less_taken_up": {"H2(g)": 9.2, "Al(CH3)2Cl(g)": -6.0, "C2H2(g)": 4.5, "Al(CH3)Cl2(g)": 1.6, "CH4(g)": 0.42, "Al(acac)Cl2(g)": 0.39, "HCHO(g)": 0.36}, "left_after_its_purge": {"O*": 9.4, "AlCl*": 5.9, "Al*": 4.5, "Al(CH3)*": 0.56, "Al(acac)*": 0.15}, "change_in_solids": {"RhAl(s)": -0.077, "Rh2Al5(s)": 0.026}}, {"dose": "H2", "gases_given_off_less_taken_up": {"H2(g)": -1.8, "H2O(g)": 1.7, "CH4(g)": 0.25, "AlH2(acac)(g)": 0.022, "CH2CCHCCH(g)": 0.0056}, "left_after_its_purge": {"O*": 7.7, "AlCl*": 5.9, "Al*": 4.8, "Al(CH3)*": 0.26, "Al(acac)*": 0.14}, "change_in_solids": {"RhAl(s)": -0.025}}]}, "simulated_window_up_to_400_°C": {"rev-vdW-DF2": "none", "r²SCAN+rVV10": "none", "optB88-vdW": "none", "RPBE": "none", "agreement": "No functional has one.", "rev-vdW-DF2, if every adsorbate crowds every other": "none", "rev-vdW-DF2, if a metal atom can join or leave the film with one halogen, as at a kink": "none", "self-limited growth, without the window's other conditions": {"rev-vdW-DF2": "100 to 400 °C", "r²SCAN+rVV10": "125 to 400 °C", "optB88-vdW": "75 to 400 °C", "RPBE": "325 to 400 °C"}}}